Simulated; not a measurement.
{"formula": "MnGeO3", "space_group": "Pbca", "property": "the elastic constants, and the bulk, shear and Young's moduli, in a hybrid", "method": {"name": "small strains in a hybrid, starting from the crystal as relaxed in B3LYP", "program": "dft", "run_in": "B3LYP", "as_run": ["The DFT code strained the relaxed crystal in B3LYP. Its stresses aren't corrected for its coarse k-mesh, since we make no such correction for a magnetic insulator."], "in_general": "The crystal is strained slightly along each independent direction, in the hybrid that relaxed it and its own magnetic order. Each cell's atoms are relaxed on a coarse k-mesh, and r²SCAN's change of stress on a fine one corrects for that, except in a magnetic or correlated insulator, or where a strain nearly closes r²SCAN's gap. The moduli are Hill's means at 0 K. The DFT code relaxes the crystal and each strained cell's atoms, and gives the stresses. Our own scripts combine them and fit the constants."}, "notes": ["The DFT code strained the relaxed crystal in B3LYP. Its stresses aren't corrected for its coarse k-mesh, since we make no such correction for a magnetic insulator."], "values": {"bulk_modulus_in_GPa": 69, "shear_modulus_in_GPa": 41, "Young's_modulus_in_GPa": 102}, "structure": {"cell": {"a": 5.548, "b": 19.47, "c": 9.444}, "sites": [["Mn", "8c", 0.1287, 0.1237, 0.1491], ["Mn", "8c", 0.1364, 0.1231, 0.5083], ["Ge", "8c", 0.0534, 0.7283, 0.6593], ["Ge", "8c", 0.2057, 0.0269, 0.8361], ["O", "8c", 0.0407, 0.682, 0.1614], ["O", "8c", 0.0588, 0.688, 0.4958], ["O", "8c", 0.1024, 0.5532, 0.6916], ["O", "8c", 0.1839, 0.5692, 0.9834], ["O", "8c", 0.1638, 0.1947, 0.7217], ["O", "8c", 0.2036, 0.5633, 0.3395]], "relaxed_in": "B3LYP", "starting_structure": "a calculated one from the Materials Project"}, "notes_on_the_results": {"notes": ["Elastic constants in GPa (atoms relaxed under strains of about 1%, x along a and y in the plane of a and b): C₁₁ = 128, C₁₂ = 45.7, C₁₃ = 32.1, C₂₂ = 144, C₂₃ = 54.8, C₃₃ = 100, C₄₄ = 42.7, C₅₅ = 43.0, C₆₆ = 40.4.", "A polycrystal, by Hill's mean: bulk modulus 69.4 GPa, shear modulus 40.7 GPa, Young's modulus 102 GPa, Poisson's ratio 0.25."]}, "run_times": {"this_calculation": ["B3LYP relaxation in a fixed cell for the elastic constants, 7 runs (80 atoms, 4 k-points, spin-polarised): from 3.0 min to 11 min (both of those: 5 steps) on 32 vCPUs, summing to 39 min."]}}